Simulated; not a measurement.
{"formula": "MnCo5Zn6", "space_group": "Immm", "property": "altermagnetism and spin splitting", "method": {"name": "r²SCAN", "program": "dft", "known_error": "Its classing of a given order agreed with a second analysis for all 137 antiferromagnets in our tests, so it is as sure as the calculated order and structure."}, "notes": ["The remaining notes are on the crystal's structure and ground state.", "r²SCAN puts the magnetic metals Cr, Fe and Co too low in energy beside many of their compounds, so one that has been made can seem unstable, most of all where that element is among its competing phases.", "r²SCAN can give a metal moments that are too large, or that the real one lacks, and can choose the wrong order."], "caution": "The crystal's structure or ground state is in some doubt; see the notes after the results.", "values": {"is_altermagnet": false, "largest_spin_moment_within_a_sphere_μB": 3.57}, "structure": {"cell": {"a": 3.181, "b": 7.89, "c": 11.846}, "sites": [["Mn", "2a", 0, 0, 0], ["Co", "2d", 0.5, 0, 0.5], ["Co", "4i", 0, 0, 0.3356], ["Co", "4j", 0.5, 0, 0.1735], ["Zn", "4h", 0, 0.2433, 0.5], ["Zn", "8l", 0, 0.2489, 0.1665]], "relaxed_in": "r²SCAN", "starting_structure": "a calculated one from the Alexandria database"}, "ground_state": {"method": "r²SCAN", "program": "dft", "energy_above_hull_meV_per_atom": 48, "magnetic_order": "antiferromagnetic"}, "notes_on_the_results": {"notes": ["In the calculated order, spins are parallel out to 3.89 Å, and opposed in all of the Co1–Mn pairs at 3.94 Å and in all of the Co2–Co3 pairs at 3.95 Å. An element's sites are numbered as they come in the structure. The real crystal's pattern can be another.", "It isn't an altermagnet, since a translation takes one spin's atoms to the other's, which makes the two spins' bands the same at every k-point. None of the orders that were searched is one.", "The remaining notes are on the crystal's structure and ground state.", "The crystal's relaxation moved far from the starting structure."]}}